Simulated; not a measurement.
{"formula": "InGa2AlS6", "space_group": "C2/c", "property": "orbital make-up of the electronic states", "method": {"name": "r²SCAN, with Löwdin's projections of the states", "program": "our DFT code", "known_error": "In our tests on 61 crystals, our DFT code and VASP agreed within 0.05 eV on a centre and 1 point on a share nine times in ten, but another choice of orbitals often changes a share by 10 to 60% of itself, and typically moves a centre by 0.1 eV, or by 0.3 for an early metal's d and 0.7 for a metal's p."}, "notes": ["Our DFT code projects the states on free atoms' orbitals, made orthogonal by Löwdin's method, and our own script averages over energy, so counts and shares are approximate.", "A shell's centre is the mean energy of the middle 80% of its filled states, over all its element's atoms, and its marks are the means around their 10% and 90% points. Its count includes its share of the bonds, so a formally empty shell has one too.", "Energies are from the valence-band top, and states are counted down to −17 eV. A shell may have gaps between its marks, so its centre is a mean and needn't be a level. Weight in a distant band can pull a mark far out, and the centre too.", "The shares of the highest filled and the lowest empty state are means over any states that are degenerate with them. Those within 0.3 eV can differ, since a flatter band nearby can outweigh that state.", "The rest of the states lies in shells that aren't named, such as most elements' outer s, or in no orbital, as between the atoms.", "These states are calculated without spin–orbit coupling, which would split In 5p.", "The remaining notes are on the crystal's structure and ground state.", "The gap in r²SCAN is typically 20 to 30% too narrow, by our tests."], "values": {"filled_shells": {"In 5s": {"electrons_per_atom": 0.9, "centre_eV": -6.36, "lower_mark_eV": -12.9, "upper_mark_eV": -3.5}, "In 5p": {"electrons_per_atom": 1.5, "centre_eV": null, "lower_mark_eV": null, "upper_mark_eV": -2.0}, "Ga 4s": {"electrons_per_atom": 0.9, "centre_eV": -7.88, "lower_mark_eV": -13.5, "upper_mark_eV": -4.3}, "Ga 4p": {"electrons_per_atom": 1.7, "centre_eV": null, "lower_mark_eV": null, "upper_mark_eV": -2.1}, "Al 3p": {"electrons_per_atom": 1.7, "centre_eV": null, "lower_mark_eV": null, "upper_mark_eV": -2.1}, "S 3p": {"electrons_per_atom": 4.6, "centre_eV": -2.64, "lower_mark_eV": -5.8, "upper_mark_eV": -0.7}}, "shares_within_0.3_eV_of_the_valence_band_top_percent": {"S 3p": 96, "Ga 4p": 1, "the rest": 2}, "shares_within_0.3_eV_of_the_conduction_band_bottom_percent": {"In 5s": 26, "S 3p": 21, "Ga 4p": 18, "Ga 4s": 7, "Al 3p": 1, "the rest": 27}, "shares_of_the_highest_filled_state_percent": {"S 3p": 97, "Ga 4p": 1, "the rest": 2}, "shares_of_the_lowest_empty_state_percent": {"Ga 4s": 25, "In 5s": 22, "S 3p": 15, "Ga 4p": 2, "Al 3p": 1, "the rest": 35}}, "structure": {"cell": {"a": 11.957, "b": 10.953, "c": 6.369, "beta": 102.04}, "sites": [["In", "4e", 0, 0.2326, 0.25], ["Ga", "8f", 0.192, 0.0935, 0.8027], ["Al", "4e", 0, 0.5976, 0.25], ["S", "8f", 0.1085, 0.4213, 0.1141], ["S", "8f", 0.1273, 0.2663, 0.6228], ["S", "8f", 0.1314, 0.0768, 0.1133]], "relaxed_in": "r²SCAN", "starting_structure": "a calculated one from the Alexandria database"}, "ground_state": {"method": "r²SCAN", "program": "our DFT code", "energy_above_hull_meV_per_atom": 43, "magnetic_order": "none"}, "notes_on_the_results": {"notes": ["Part of In 5p lies far down, among the s bands, which pull its lower mark down to −13.3 eV, and can pull its centre too, which comes out at −6.18 eV, so neither is given as a value.", "Part of Ga 4p lies far down, among the s bands, which pull its lower mark down to −13.0 eV, and can pull its centre too, which comes out at −6.16 eV, so neither is given as a value.", "Part of Al 3p lies far down, among the s bands, which pull its lower mark down to −13.4 eV, and can pull its centre too, which comes out at −6.66 eV, so neither is given as a value."]}, "run_times": {"this_property": ["Our DFT code, r²SCAN single point with density of states (20 atoms, 4×4×4 k-mesh, 441-point k-mesh for the density of states): 41 s on 16 vCPUs (AMD EPYC)."]}}